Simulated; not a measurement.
{"formula": "Gd2Zr2O7", "space_group": "C2/m", "property": "lattice thermal conductivity", "of": {"temperature_K": 600}, "method": {"name": "the phonons' Boltzmann equation with three-phonon, four-phonon and isotope scattering but none by spins, and wave-like tunnelling between branches, on forces from r²SCAN", "program": "The DFT code, phono3py 4.13 and FourPhonon 1.3, with our own scripts for the force constants", "known_error": "In our test of r²SCAN near 300 K on 7 crystals with such strongly damped phonons, it was typically a factor of 1.4 from the measured value, and mostly too low. None of those was a metal or a magnet, or held hydrogen."}, "notes": ["The crystal is taken as perfectly ordered, and any mixing of its elements on one kind of site, as in a solid solution, would usually lower the conductivity, and greatly if their masses differ widely.", "The conductivity is a mean over directions, for the perfect lattice as it is at 0 K, whether or not that survives to this temperature.", "The force constants were fitted to the forces in 128 randomly displaced supercells, with Born charges found by perturbation theory with PBEsol, on the crystal as relaxed in that.", "The forces are those of the antiferromagnetic state that was calculated, at 0 K. Heat that the spins carry is left out, and so is their scattering of phonons. That scattering would lower the lattice's part, above all where the spins are disordered. In our test at 300 K, MnF₂, MnO and MnTe, and NiO and Fe₂O₃ with a U, came out at 0.7 to 1.4 times their measured conductivities, but Cr₂O₃ at 3.4 times.", "The strongest bonds set the cubic forces' share, which says little of a loosely held atom.", "The carriers' medians are weighted by the heat that each mode carries, and that of the free path needn't be the product of the other two. These medians follow whichever modes still carry the heat, so more scattering can raise them.", "Branches are counted from the lowest at each wavevector.", "The phonons' mesh has 770 wavevectors, and a listed mode's share of the heat is that of all its equivalent wavevectors together. The modes nearest Γ also stand for the longer waves that the mesh misses, so their shares, and those of the lowest frequencies, depend on the mesh. The four-phonon rates are sampled at random, so the lifetime and share of a mode that is scattered mostly that way can be far off.", "Tunnelling between branches is in the conductivity, and is left out of the shares of the heat and of the medians.", "An element's sites are numbered in the order in which the structure lists them.", "The heat capacity and the diffusivity too are the vibrations' alone.", "Wavevectors q are in the reciprocal axes of the conventional cell.", "The remaining notes are on the crystal's structure and ground state.", "The gap in r²SCAN is typically 20 to 30% too narrow, by our tests.", "r²SCAN can choose the wrong magnetic order, or give one to a crystal that really has none."], "caution": "Some of these results are doubtful; see the notes after them.", "structure": {"cell": {"a": 7.002, "b": 9.578, "c": 5.59, "beta": 99.97}, "sites": [["Gd", "4g", 0, 0.3083, 0], ["Zr", "4i", 0.256, 0, 0.4012], ["O", "2c", 0, 0, 0.5], ["O", "4i", 0.4423, 0, 0.7279], ["O", "8j", 0.2327, 0.1719, 0.2023]], "relaxed_in": "r²SCAN", "starting_structure": "a calculated one from the Alexandria database"}, "values": {"conductivity_W_per_m_K": 2.5, "conductivity_by_axis_W_per_m_K": {"a": 2.9, "b": 2.3, "c": 2.4}, "isotopically_pure_conductivity_W_per_m_K": 2.6, "conductivity_in_100_nm_grains_W_per_m_K": 2.1, "conductivity_by_axis_within_one_100_nm_grain_W_per_m_K": {"a": 2.5, "b": 2.0, "c": 2.0}, "frequency_below_which_heat_is_carried_in_100_nm_grains_cm-1": {"50%": 56, "90%": 367}, "percent_of_heat_by_the_lowest_three_branches_in_100_nm_grains": 72, "lattice_thermal_diffusivity_mm2_per_s": 1.1, "isochoric_heat_capacity_MJ_per_m3_K": 2.31, "heat_carriers": {"median_free_path_nm": 14, "median_speed_km_per_s": 2.8, "median_lifetime_ps": 4.9, "percent_of_heat_capacity_that_carries_half_the_heat": 1.1}, "frequency_below_which_heat_is_carried_cm-1": {"50%": 48, "90%": 319}, "percent_of_heat_by_frequency_cm-1": {"0 to 100": 80, "100 to 200": 7, "200 to 300": 3, "300 to 400": 3, "400 to 500": 2, "500 to 600": 2, "over 600": 3}, "percent_of_heat_by_branch": {"1": 34, "2": 30, "3": 13, "4": 3, "5": 1, "6": 1, "7 to 33": 17}, "modes_that_carry_the_most_heat": [{"branch": 2, "at": "q = (0, 1/5, 1/11)", "equivalent_wavevectors": 4, "frequency_cm-1": 23, "speed_km_per_s": 3.9, "lifetime_ps": 20, "percent_of_heat": 2.9}, {"branch": 2, "at": "q = (0, 1/5, 0)", "equivalent_wavevectors": 2, "frequency_cm-1": 20, "speed_km_per_s": 2.9, "lifetime_ps": 46, "percent_of_heat": 2.4}, {"branch": 1, "at": "q = (0, 1/5, 1/11)", "equivalent_wavevectors": 4, "frequency_cm-1": 18, "speed_km_per_s": 3.2, "lifetime_ps": 25, "percent_of_heat": 2.3}, {"branch": 2, "at": "q = (0, 0, 1/11)", "equivalent_wavevectors": 2, "frequency_cm-1": 15, "speed_km_per_s": 3.3, "lifetime_ps": 44, "percent_of_heat": 1.9}, {"branch": 2, "at": "q = (1/7, 0, 0)", "equivalent_wavevectors": 2, "frequency_cm-1": 20, "speed_km_per_s": 3.2, "lifetime_ps": 27, "percent_of_heat": 1.5}, {"branch": 3, "at": "q = (0, 0, 1/11)", "equivalent_wavevectors": 2, "frequency_cm-1": 29, "speed_km_per_s": 5.2, "lifetime_ps": 12, "percent_of_heat": 1.4}, {"branch": 1, "at": "q = (0, 0, 1/11)", "equivalent_wavevectors": 2, "frequency_cm-1": 9, "speed_km_per_s": 2.9, "lifetime_ps": 38, "percent_of_heat": 1.3}, {"branch": 2, "at": "q = (1/7, 0, −1/11)", "equivalent_wavevectors": 2, "frequency_cm-1": 21, "speed_km_per_s": 2.8, "lifetime_ps": 34, "percent_of_heat": 1.3}], "heat_capacity_weighted_anharmonic_linewidth_percent_of_frequency": 7.5, "cubic_forces_at_classical_thermal_displacements_percent_of_harmonic": 21, "four_phonon_percent_of_heat_carrying_phonons_scattering": 21, "tunnelling_percent_of_conductivity": 20}, "ground_state": {"method": "r²SCAN", "program": "dft", "energy_above_hull_meV_per_atom": 117, "magnetic_order": "antiferromagnetic"}, "notes_on_the_results": {"notes": ["The conductivity would be 25% higher without four-phonon scattering, and 1% lower in the relaxation-time approximation.", "Our own correction for the longest sound waves, which phono3py's mesh samples poorly, gives 9% of the conductivity.", "The grains' walls are taken to scatter every phonon. The conductivity in grains includes 0.52 W/(m K) of tunnelling, which was calculated again with the walls' scattering added to the modes' widths. The values by axis within one grain include tunnelling.", "Tunnelling isn't calculated again for the mean values without four-phonon scattering and with one isotope of each element, but is held at 0.52 W/(m K).", "By the fitted force constants, the lowest optical mode at Γ is 72 cm⁻¹, with 55% of its kinetic energy on O (54% on O3) and 40% on Zr; and the lowest mode of the waves that double the cell, at q = (1/2, 1/2, 0), is 31 cm⁻¹, with 56% of its kinetic energy on Gd, 30% on Zr and 14% on O. Under 40 cm⁻¹ the fit can be off by tens of cm⁻¹, and can hide a weak instability. A mode can be low because its atoms are heavy, so these shares needn't show which atom is held most loosely.", "At 600 K its phonons are strongly damped. Heat then also shifts their frequencies, which is left out, and can change the value by a third or more.", "A separate calculation of its harmonic spectrum, by frozen waves, found no imaginary mode at its own wavevectors.", "The remaining notes are on the crystal's structure and ground state.", "Another structure of this formula, one from the Materials Project in space group Fd-3m, lies 99 meV per atom below the crystal."]}, "run_times": {"this_property": ["Drawing of randomly displaced supercells: 2 s on 4 vCPUs (AMD EPYC).", "r²SCAN single point, 106 runs (spin-polarised): from 9 s (33 atoms, 2×2×2 k-mesh) to 37 s (55 atoms, 2×2×2 k-mesh) on 16 vCPUs (AMD EPYC), summing to 32 min.", "r²SCAN single point, 26 runs (spin-polarised): from 25 s (33 atoms, 4 k-points) to 41 s (55 atoms, 2 k-points) on 4 vCPUs (AMD EPYC), summing to 13 min.", "PBEsol single point, 2 runs (11 atoms, spin-polarised): 11 s (48 k-points) and 51 s (240 k-points) on 4 vCPUs (AMD EPYC).", "PBEsol relaxation (11 atoms, 48 k-points, spin-polarised, 9 steps): 32 s on 4 vCPUs (AMD EPYC).", "PBEsol single point with band energies, 2 runs (11 atoms, 240 k-points, spin-polarised): 17 s (bands at 10 k-points) and 24 s (bands at 104 k-points) on 16 vCPUs (AMD EPYC).", "PBEsol DFPT permittivity and Born charges with their ground state (11 atoms, 48 k-points, further k-points of its own for the field's response, spin-polarised): 24 s on 16 vCPUs (AMD EPYC).", "phono3py and FourPhonon, phonon Boltzmann transport with three-phonon scattering and randomly sampled four-phonon processes, after a fit of force constants to given forces (11 atoms, 770 three-phonon q-points): 6.9 min on 16 vCPUs (AMD EPYC).", "Together these used 12 vCPU-hours."]}}